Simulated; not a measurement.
{"material": "amorphous Hf₆₅Al₃₅ oxide", "family": "amorphous high-κ oxides", "design": {"base": "Hf", "second": "Al", "second_percent": 35, "third": null, "third_percent": 0, "fourth": null, "fourth_percent": 0, "nitrogen": 0}, "nominal_atomic_percent": {"Al": 12.39, "Hf": 23.01, "O": 64.6}, "method": "One cell of this glass, which learned potentials quenched from the melt and DFT then relaxed. One cell's values scatter about the glass's. Springs kept the hot anions from pairing. So fast a quench leaves more disorder than a real glass has, and the composition may really crystallise or unmix. VASP then calculated the cells in r²SCAN+rVV10 at one k-point, without spin. A learned potential proposes how the ions follow a strain or a field, and directions in which it slides are pinned. That can leave one cell's modulus a fifth too high. The moduli are Voigt's averages, an upper bound. Neighbours are counted within 1.32 times the cation's usual distance to its three nearest anions, and their means are over the cations. The mean bond length averages each kind of bond's median. The formation energy is from the elements' crystals and molecules, with no correction. The electrons' responses are plain r²SCAN's. The spectrum is of independent electrons on a finer mesh, with the empty bands raised by HSE06's shift. Tauc's line is fitted where α is 30,000 to 200,000 per cm, and no gap is given where it ends well below the cells' lowest transitions. The index is at 633 nm, from ε∞ in a finite field, with that spectrum's dispersion.", "check_against_measurements": {"summary": "Against measurements on dense films and bulk glasses of oxides and oxynitrides, this method's mean error, and its root-mean-square error in a change, were: density 1% low and 5% (45 cases); Young's modulus 18% low and 21% (29 cases); index 1% high and 3% (34 cases); dielectric constant κ 3% low and 37% (76 cases); Tauc gap 13% low and 23% (31 cases, and 1 with no value). Over amorphous materials of all sorts, they were 1% high and 2% for 50 bond lengths, and 1% high and 13% for 53 coordination numbers. No formation energy or thermal conductivity was compared.", "properties": {"density": {"bar": "met", "least_change_taken_as_resolved": "12%"}, "Young's modulus": {"bar": "missed, with an error in a change of 21% (23% among films), against a bar of 11% and 64% for predicting no change", "least_change_taken_as_resolved": "26%"}, "refractive index": {"bar": "missed, with an error in a change of 4.1% among films, against a bar of 3.5% and 19% for predicting no change", "least_change_taken_as_resolved": "7%"}, "dielectric constant κ": {"bar": "missed, with an error in a change of 37% (45% among films), against a bar of 15% and 90% for predicting no change", "least_change_taken_as_resolved": "57%"}, "Tauc gap": {"bar": "missed, with an error in a change of 23%, against a bar of 9% and 39% for predicting no change", "least_change_taken_as_resolved": "26%"}, "mean bond length": {"bar": "missed, with an error in a change of 2.7% among films, against a bar of 2% and 22% for predicting no change", "least_change_taken_as_resolved": "4%"}, "mean coordination number": {"bar": "missed, with an error in a change of 13% (15% among films), against a bar of 10% and 69% for predicting no change", "least_change_taken_as_resolved": "17%"}}}, "atoms_in_the_cell": {"Al": 12, "Hf": 22, "O": 62}, "density_g_per_cm3": 7.468, "youngs_modulus_gpa": 159.558, "mean_coordination": 5.618, "mean_bond_length_angstrom": 2.015, "formation_energy_ev_per_atom": -3.558, "static_dielectric_constant": 13.171, "refractive_index": 1.945, "tauc_gap_ev": 5.83, "bulk_modulus_gpa": 137.112, "shear_modulus_gpa": 61.084, "electronic_dielectric_constant": 3.69, "hse06_gap_between_levels_at_gamma_ev": 5.544, "failures": [], "structure_from_the_learned_potential": {"cubic_cell_side_angstrom": 10.547, "positions_angstrom": {"Al": [[1.701, 7.892, 6.386], [9.099, 4.998, 6.894], [4.227, 2.093, 1.468], [9.802, 7.931, 8.382], [1.898, 0.139, 1.824], [3.444, 6.363, 4.161], [7.34, 1.607, 0.929], [1.497, 2.889, 3.12], [5.858, 1.757, 5.528], [1.247, 4.881, 5.608], [9.629, 3.805, 1.337], [5.37, 6.503, 0.414]], "Hf": [[7.129, 9.742, 5.25], [8.409, 6.502, 2.179], [0.543, 10.527, 4.631], [5.401, 2.266, 8.829], [8.815, 9.997, 2.219], [3.365, 5.72, 8.121], [2.487, 5.163, 0.937], [1.491, 7.782, 2.609], [6.924, 9.422, 10.266], [4.8, 9.309, 2.33], [8.5, 2.735, 4.028], [4.228, 9.913, 7.618], [2.273, 8.202, 9.93], [10.169, 2.235, 6.929], [10.217, 0.252, 9.455], [1.905, 2.563, 10.06], [6.941, 7.248, 7.911], [2.841, 2.427, 6.199], [9.506, 7.539, 4.983], [5.979, 4.474, 2.735], [5.697, 4.631, 6.11], [8.055, 4.629, 9.584]], "O": [[8.05, 4.272, 2.606], [6.447, 6.233, 1.874], [9.797, 1.394, 5.002], [1.409, 0.972, 6.158], [8.184, 8.331, 1.283], [9.132, 3.615, 5.728], [3.174, 9.76, 9.275], [3.087, 8.957, 6.432], [5.755, 0.103, 6.394], [4.252, 2.032, 4.913], [2.726, 4.39, 9.523], [9.198, 3.73, 8.19], [0.756, 3.867, 0.538], [8.734, 0.146, 0.218], [0.357, 8.893, 9.452], [5.376, 8.326, 0.697], [6.195, 3.895, 9.469], [6.715, 6.382, 9.749], [7.993, 6.614, 4.139], [5.765, 8.867, 8.536], [7.834, 8.164, 6.283], [0.782, 1.813, 8.666], [9.142, 5.406, 0.605], [10.354, 3.321, 2.905], [4.466, 5.108, 1.305], [6.153, 2.772, 6.959], [4.869, 5.384, 4.316], [5.884, 2.627, 1.747], [1.215, 3.721, 6.934], [7.35, 5.408, 6.884], [3.819, 1.41, 7.703], [2.0, 3.663, 4.587], [2.512, 9.063, 1.315], [3.769, 6.681, 9.961], [10.508, 8.319, 6.805], [9.083, 6.313, 8.277], [8.439, 2.952, 0.255], [9.275, 0.66, 7.792], [2.772, 3.106, 1.858], [1.937, 7.124, 8.108], [6.012, 9.088, 3.86], [3.906, 2.089, 10.281], [0.335, 9.752, 2.433], [1.083, 8.454, 4.659], [5.082, 6.395, 7.276], [2.228, 5.839, 2.949], [8.5, 1.427, 2.385], [6.488, 0.936, 9.815], [6.544, 3.53, 4.536], [7.269, 1.141, 4.683], [3.546, 7.96, 3.381], [1.594, 1.118, 3.344], [8.282, 8.661, 8.948], [9.034, 9.518, 4.265], [1.381, 6.839, 0.741], [6.607, 10.446, 1.578], [10.323, 5.831, 5.801], [3.769, 0.507, 2.061], [1.131, 0.916, 0.455], [3.896, 4.101, 6.972], [10.183, 7.105, 3.023], [2.445, 6.259, 5.704]]}}, "structure_relaxed_by_dft": {"cubic_cell_side_angstrom": 10.524, "positions_angstrom": {"Al": [[1.686, 7.866, 6.376], [9.094, 4.987, 6.883], [4.219, 2.091, 1.459], [9.792, 7.926, 8.361], [1.885, 0.14, 1.82], [3.436, 6.353, 4.157], [7.316, 1.599, 0.928], [1.498, 2.866, 3.116], [5.853, 1.766, 5.494], [1.244, 4.866, 5.59], [9.599, 3.785, 1.337], [5.35, 6.49, 0.406]], "Hf": [[7.117, 9.729, 5.262], [8.385, 6.483, 2.163], [0.541, 10.488, 4.639], [5.397, 2.264, 8.802], [8.784, 9.973, 2.228], [3.342, 5.704, 8.087], [2.459, 5.142, 0.941], [1.483, 7.773, 2.598], [6.907, 9.39, 10.241], [4.8, 9.302, 2.323], [8.487, 2.732, 4.02], [4.216, 9.892, 7.607], [2.274, 8.181, 9.906], [10.143, 2.221, 6.914], [10.19, 0.259, 9.443], [1.908, 2.554, 10.021], [6.928, 7.223, 7.89], [2.836, 2.42, 6.188], [9.473, 7.517, 4.966], [5.959, 4.474, 2.728], [5.688, 4.619, 6.097], [8.044, 4.622, 9.558]], "O": [[8.034, 4.266, 2.586], [6.419, 6.233, 1.871], [9.785, 1.393, 4.987], [1.401, 0.965, 6.16], [8.139, 8.324, 1.283], [9.139, 3.625, 5.705], [3.187, 9.75, 9.279], [3.074, 8.929, 6.427], [5.73, 0.117, 6.38], [4.243, 2.037, 4.89], [2.715, 4.385, 9.503], [9.192, 3.716, 8.171], [0.751, 3.851, 0.541], [8.71, 0.139, 0.229], [0.362, 8.885, 9.433], [5.347, 8.307, 0.691], [6.177, 3.899, 9.448], [6.717, 6.379, 9.738], [7.972, 6.553, 4.135], [5.755, 8.844, 8.506], [7.82, 8.13, 6.266], [0.775, 1.8, 8.638], [9.133, 5.393, 0.598], [10.334, 3.306, 2.899], [4.445, 5.103, 1.298], [6.152, 2.763, 6.934], [4.856, 5.369, 4.308], [5.873, 2.629, 1.735], [1.227, 3.714, 6.924], [7.346, 5.378, 6.889], [3.798, 1.408, 7.695], [1.999, 3.649, 4.576], [2.503, 9.047, 1.311], [3.775, 6.677, 9.904], [10.48, 8.334, 6.78], [9.08, 6.302, 8.259], [8.417, 2.937, 0.246], [9.223, 0.662, 7.781], [2.765, 3.097, 1.849], [1.897, 7.106, 8.095], [6.038, 9.066, 3.84], [3.907, 2.089, 10.252], [0.334, 9.731, 2.436], [1.088, 8.407, 4.648], [5.072, 6.373, 7.254], [2.207, 5.825, 2.957], [8.477, 1.427, 2.378], [6.48, 0.937, 9.787], [6.536, 3.511, 4.52], [7.269, 1.136, 4.673], [3.549, 7.941, 3.367], [1.594, 1.104, 3.346], [8.27, 8.636, 8.934], [9.024, 9.504, 4.276], [1.381, 6.828, 0.735], [6.573, 10.433, 1.571], [10.317, 5.833, 5.803], [3.752, 0.51, 2.05], [1.117, 0.916, 0.452], [3.902, 4.074, 6.973], [10.138, 7.123, 3.0], [2.455, 6.234, 5.711]]}}, "run_times": ["melt and quench on the learned potential PET-MAD-S 1.6 (with VASP's single points, to correct its pressure), 6 runs (96 to 99 atoms): 6,491 to 7,224 s each on 4 vCPUs (AMD EPYC).", "r²SCAN+rVV10 relaxation in VASP, 6 runs (96 to 99 atoms): 255 to 1,175 s each on 16 vCPUs (AMD EPYC, Intel Xeon).", "r²SCAN response to a field in VASP, 4 runs (96 to 99 atoms): 770 to 1,406 s each on 16 vCPUs (AMD EPYC, Intel Xeon).", "r²SCAN+rVV10 force constants in VASP, 4 runs (96 to 99 atoms): 452 to 2,033 s each on 16 vCPUs (AMD EPYC, Intel Xeon).", "r²SCAN+rVV10 elastic constants in VASP, 6 runs (96 to 99 atoms): 644 to 1,374 s each on 16 vCPUs (AMD EPYC, Intel Xeon).", "HSE06 levels in VASP, 4 runs (96 to 99 atoms): 115 to 217 s each on 16 vCPUs (AMD EPYC, Intel Xeon).", "r²SCAN optical spectrum in VASP, 4 runs (96 to 99 atoms): 685 to 769 s each on 16 vCPUs (AMD EPYC, Intel Xeon)."]}